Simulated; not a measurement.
{"formula": "IrIn2Ga", "space_group": "I4_1/amd", "property": "refractive index and optical absorption", "method": {"name": "r²SCAN by independent particles, moved to HSE06's gap, without excitons, local fields, phonons or spin–orbit coupling", "program": "dft", "known_error": "In our tests on 54 crystals with direct gaps over 1.2 eV, it missed the refractive index measured below the gap by 3% on average, while Abbe numbers were about a quarter too high, and absorption near the edge was often only half the measured."}, "notes": ["If p, d or f levels of Ir form a band edge, spin–orbit coupling mixes them, which can brighten a weak or forbidden transition, though not one that parity forbids, and can shrink the spread between polarisations.", "The onsets share the error of HSE06's gap. In our tests on nine compounds of Pd, Pt or Ir without moments, none an oxide, fluoride or chloride, HSE06 missed the measured gap by 0.3 eV on average, either way.", "The remaining notes are on the crystal's structure and ground state.", "In an intermetallic compound, boride, carbide or silicide of a transition metal, the gap in r²SCAN can be too wide as well as too narrow."], "caution": "Some of these results are doubtful; see the notes after them.", "values": {"refractive_index_at_long_wavelengths": 3.49, "electronic_permittivity": 12.2, "refractive_index_at_589_nm": 3.45, "refractive_index_at_589_nm_by_polarisation": {"across c": 3.35, "along c": 3.67}, "birefringence_at_long_wavelengths": 0.369, "birefringence_at_589_nm": 0.315, "abbe_number": null, "onset_of_direct_absorption_at_1_per_μm_eV": 1.37, "onset_above_band_gap_eV": 0.72, "onset_of_direct_absorption_at_10_per_μm_eV": 1.63, "direct_absorption_at_589_nm_per_μm": 34, "efficiency_of_an_ideal_solar_cell_0.5_μm_thick_by_direct_absorption_percent": 11.5}, "structure": {"origin_choice": 2, "cell": {"a": 10.023, "c": 4.784}, "sites": [["Ir", "4a", 0, 0.75, 0.125], ["In", "8c", 0, 0, 0], ["Ga", "4b", 0, 0.25, 0.375]], "relaxed_in": "r²SCAN", "starting_structure": "a calculated one from the Alexandria database"}, "ground_state": {"method": "r²SCAN", "program": "dft", "energy_above_hull_meV_per_atom": 83, "magnetic_order": "none"}, "notes_on_the_results": {"notes": ["Every transition is moved up by 0.27 eV, which makes the least direct gap 0.74 eV, as in HSE06. The band gap in HSE06 is 0.65 eV, and without phonons nothing is absorbed between the two.", "The transition across r²SCAN's least direct gap, at Γ, is forbidden or nearly so: its Kane energy 2|p|²/m is under 0.01 eV. The first transition at that point whose mean Kane energy is 1 eV or more lies 1.42 eV higher.", "Direct absorption that is under 1 per μm, but can still matter in a thick piece, begins at the least direct gap of 0.74 eV.", "Some polarisation reaches 1 per μm at 1.35 eV, and at 1.48 eV all of them do, a spread of 0.13 eV. By axis, it is first reached at 1.48 eV across c and 1.35 eV along c.", "Up to 8 eV, the mean ε₂, smoothed by 0.1 eV, has peaks of 12 at 2.0 eV, 21 at 2.9 eV and 5.5 at 6.5 eV.", "Light of 589 nm lies above the direct gap, so the index there is the real part of a complex one, which we haven't tested and which can change fast with the wavelength. The mean index doesn't rise from 656 nm to 486, where it is 4.40 and 4.34, so it has no Abbe number.", "Sunlight (AM1.5G) offers 61.1 mA/cm² above the band gap of 0.65 eV, of which a film 500 nm thick on a mirror, with no reflection at its front, absorbs 34.2 by direct transitions. With only the radiative loss of a perfect absorber with that gap, a film's efficiency would be 11.5%.", "Spin–orbit coupling, which is left out, widens the least direct gap by 0.05 eV, and may move the onsets by as much."]}, "run_times": {"this_property": ["HSE06 single point with band energies (8 atoms, 81 k-points, bands at 4 k-points): 25 s on 16 vCPUs (AMD EPYC).", "r²SCAN single point with independent-particle optics (8 atoms, 160 k-points, 80-point k-mesh for the optics, 109 bands, k·p interpolation between the k-points): 58 s on 4 vCPUs (AMD EPYC).", "r²SCAN single point with independent-particle optics (8 atoms, 160 k-points, 1 k-point for the optics, 21 empty bands): 15 s on 4 vCPUs (AMD EPYC).", "Together these used 12 vCPU-minutes."]}}